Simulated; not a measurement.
{"formula": "C6H18O6P3RuS6", "space_group": "C2/c", "property": "orbital make-up of the electronic states", "method": {"name": "r²SCAN+rVV10, with Löwdin's projections of the states", "program": "our DFT code", "known_error": "In our tests on 61 crystals, our DFT code and VASP agreed within 0.05 eV on a centre and 1 point on a share nine times in ten, but another choice of orbitals often changes a share by 10 to 60% of itself, and typically moves a centre by 0.1 eV, or by 0.3 for an early metal's d and 0.7 for a metal's p."}, "notes": ["Our DFT code projects the states on free atoms' orbitals, made orthogonal by Löwdin's method, and our own script averages over energy, so counts and shares are approximate.", "A shell's centre is the mean energy of the middle 80% of its filled states, over all its element's atoms, and its marks are the means around their 10% and 90% points. Its count includes its share of the bonds, so a formally empty shell has one too.", "What a shell has below the lowest energy that is counted, as in the 2s bands of N, O and F, is left out, so its count can be short.", "Energies are from the valence-band top, and states are counted down to −12 eV. A shell may have gaps between its marks, so its centre is a mean and needn't be a level. Weight in a distant band can pull a mark far out, and the centre too.", "The shares of the highest filled and the lowest empty state are means over any states that are degenerate with them. Those within 0.3 eV can differ, since a flatter band nearby can outweigh that state.", "The rest of the states lies in shells that aren't named, such as most elements' outer s, or in no orbital, as between the atoms. Most metals' empty p shells aren't projected on, so their neighbours' counts and shares take in part of that weight.", "The remaining notes are on the crystal's structure and ground state.", "Without a U, the gap in r²SCAN+rVV10 of a compound with moments on an open d shell can be several times too narrow.", "r²SCAN+rVV10 can choose the wrong magnetic order, or give one to a crystal that really has none."], "caution": "The crystal's structure or ground state is in some doubt; see the notes after the results.", "structure": {"cell": {"a": 13.823, "b": 10.995, "c": 12.574, "beta": 96.43}, "sites": [["Ru", "4e", 0, 0.1593, 0.25], ["H", "8f", 0.0823, 0.1346, 0.9885], ["H", "8f", 0.081, 0.3992, 0.4523], ["H", "8f", 0.0818, 0.1988, 0.8577], ["H", "8f", 0.1074, 0.2984, 0.6613], ["H", "8f", 0.1015, 0.4464, 0.991], ["H", "8f", 0.1605, 0.2596, 0.9677], ["H", "8f", 0.1822, 0.4801, 0.4096], ["H", "8f", 0.209, 0.3029, 0.7627], ["H", "8f", 0.2224, 0.2378, 0.6349], ["C", "8f", 0.1071, 0.4874, 0.4279], ["C", "8f", 0.1265, 0.1776, 0.9326], ["C", "8f", 0.186, 0.308, 0.677], ["P", "4e", 0, 0.436, 0.25], ["P", "8f", 0.1829, 0.0258, 0.351], ["O", "8f", 0.047, 0.468, 0.834], ["O", "8f", 0.2056, 0.0981, 0.913], ["O", "8f", 0.2083, 0.4267, 0.6371], ["S", "8f", 0.0943, 0.3212, 0.1915], ["S", "8f", 0.0909, 0.1315, 0.4228], ["S", "8f", 0.1213, 0.0074, 0.201]], "relaxed_in": "r²SCAN+rVV10", "starting_structure": "a measured one from the Crystallography Open Database"}, "values": {"filled_shells": {"Ru 4d": {"electrons_per_atom": 6.9, "centre_eV": -2.09, "lower_mark_eV": -4.8, "upper_mark_eV": -0.1}, "H 1s": {"electrons_per_atom": 0.6, "centre_eV": -6.01, "lower_mark_eV": -9.0, "upper_mark_eV": -3.4}, "C 2p": {"electrons_per_atom": 3.0, "centre_eV": -6.63, "lower_mark_eV": -9.0, "upper_mark_eV": -4.0}, "P 3p": {"electrons_per_atom": 1.3, "centre_eV": -6.42, "lower_mark_eV": -8.8, "upper_mark_eV": -3.1}, "O 2p": {"electrons_per_atom": 4.3, "centre_eV": -5.73, "lower_mark_eV": -9.0, "upper_mark_eV": -3.1}, "S 3p": {"electrons_per_atom": 4.5, "centre_eV": -3.07, "lower_mark_eV": -6.2, "upper_mark_eV": -1.3}}, "shares_within_0.3_eV_of_the_valence_band_top_percent": {"Ru 4d": 65, "S 3p": 28, "O 2p": 2, "P 3p": 1, "the rest": 4}, "shares_within_0.3_eV_of_the_conduction_band_bottom_percent": {"Ru 4d": 71, "S 3p": 22, "P 3p": 2, "O 2p": 1, "the rest": 3}, "shares_of_the_highest_filled_state_percent": {"Ru 4d": 64, "S 3p": 29, "O 2p": 2, "P 3p": 2, "the rest": 3}, "shares_of_the_lowest_empty_state_percent": {"Ru 4d": 71, "S 3p": 21, "P 3p": 2, "O 2p": 1, "H 1s": 1, "the rest": 4}, "other_spins_edge_below_the_valence_band_top_eV": 0.31, "other_spins_edge_above_the_conduction_band_bottom_eV": 1.44, "top_and_bottom_have_opposite_spins": false}, "ground_state": {"method": "r²SCAN+rVV10", "program": "our DFT code", "energy_above_hull_meV_per_atom": 155, "magnetic_order": "ferromagnetic", "kind_of_order_is_decided_in_this_method": false}, "notes_on_the_results": {"notes": ["The remaining notes are on the crystal's structure and ground state.", "Its volume ends 7% smaller than in the measured structure from which it began. The calculation leaves out thermal and zero-point expansion.", "The magnetic order is undecided, since the lowest states are too close to rank with confidence. The spins lie 7.2 Å or more apart and hardly couple, so they would be paramagnetic at all but the lowest temperatures.", "The ground state leaves out spin–orbit coupling, which is strong on Ru, and can change or remove the moments, and with them the order and any gap."]}, "run_times": {"this_property": ["Our DFT code, r²SCAN+rVV10 single point with density of states (80 atoms, 48 k-points, 245-point k-mesh for the density of states, spin-polarised): 13 min on 16 vCPUs (Intel Xeon)."]}}